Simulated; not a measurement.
{"formula": "NaRaPS4", "space_group": "P2_1/m", "property": "spin–orbit splittings at the band edges", "method": {"name": "r²SCAN with spin–orbit coupling", "program": "dft", "known_error": "In our tests on 11 semiconductors with no atom heavier than tellurium, r²SCAN's split-off energies were typically 5% under the measured ones (in Carrier and Wei, arXiv:cond-mat/0403409), while its gaps are usually too narrow, and its spin splittings have had only one test against measurement (Sakano et al., arXiv:1205.3005)."}, "notes": ["The bands, and so the gap, were made self-consistent with spin–orbit coupling, with no atom moved.", "The crystal has an inversion, which with time reversal keeps every level twofold, so no band's spins are split.", "Coordinates of k are in the reciprocal axes of the conventional cell.", "The remaining notes are on the crystal's structure and ground state.", "Nearly all the compounds of Ra from which the hull is built are copies of like elements' compounds, so a missing competing phase is likelier than usual.", "The gap in r²SCAN+rVV10 is typically 20 to 30% too narrow, by our tests."], "structure": {"cell": {"a": 6.745, "b": 6.689, "c": 8.812, "beta": 102.01}, "sites": [["Na", "2e", 0.2157, 0.25, 0.0297], ["Ra", "2e", 0.2256, 0.25, 0.5367], ["P", "2e", 0.8001, 0.25, 0.7311], ["S", "2e", 0.5787, 0.25, 0.8537], ["S", "2e", 0.6921, 0.25, 0.492], ["S", "4f", 0.0161, 0.5045, 0.2205]], "relaxed_in": "r²SCAN+rVV10", "starting_structure": "a guess, made by putting other elements into another crystal's structure, with its cell estimated from like compounds, by learned potentials and a fit to DFT's volumes"}, "values": {"r²SCAN_gap_without_the_coupling_eV": 2.77, "r²SCAN_gap_with_the_coupling_eV": 2.77, "valence_top_at": "near k = (0.42, 0, 0.35)", "conduction_bottom_at": "zone-boundary point k = (0.5, 0, 0)", "valence_spin_splitting_meV": 0, "valence_spin_splitting_coefficient_α_eV_Å": 0, "conduction_spin_splitting_meV": 0, "conduction_spin_splitting_coefficient_α_eV_Å": 0}, "ground_state": {"method": "r²SCAN+rVV10", "program": "dft", "energy_above_hull_meV_per_atom": 45, "magnetic_order": "none"}, "notes_on_the_results": {"notes": ["Without the coupling, neither edge is a threefold level that lies clear of the other bands, so no split-off energy is given."]}, "run_times": {"this_property": ["r²SCAN single point, 2 runs (14 atoms): 19 s (24 k-points) and 41 s (96 k-points) on 4 vCPUs (Intel Xeon).", "r²SCAN single point with band energies, 2 runs (14 atoms, 24 k-points): 5 s (bands at 38 k-points) and 17 s (bands at 85 k-points) on 16 vCPUs.", "r²SCAN+SOC single point with band energies (14 atoms, 24 k-points, with a search for the band edges over many further k-points): 7.0 min on 16 vCPUs (Intel Xeon).", "Together these used 2.0 vCPU-hours."]}}